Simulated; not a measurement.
{"formula": "MgGa2S4", "space_group": "C2/c", "property": "orbital make-up of the electronic states", "method": {"name": "r²SCAN, with Löwdin's projections of the states", "program": "our DFT code", "known_error": "In our tests on 61 crystals, our DFT code and VASP agreed within 0.05 eV on a centre and 1 point on a share nine times in ten, but another choice of orbitals often changes a share by 10 to 60% of itself, and typically moves a centre by 0.1 eV, or by 0.3 for an early metal's d and 0.7 for a metal's p."}, "notes": ["Our DFT code projects the states on free atoms' orbitals, made orthogonal by Löwdin's method, and our own script averages over energy, so counts and shares are approximate.", "A shell's centre is the mean energy of the middle 80% of its filled states, over all its element's atoms, and its marks are the means around their 10% and 90% points. Its count includes its share of the bonds, so a formally empty shell has one too.", "Energies are from the valence-band top, and states are counted down to −17 eV. A shell may have gaps between its marks, so its centre is a mean and needn't be a level. Weight in a distant band can pull a mark far out, and the centre too.", "The shares of the highest filled and the lowest empty state are means over any states that are degenerate with them. Those within 0.3 eV can differ, since a flatter band nearby can outweigh that state.", "The rest of the states lies in shells that aren't named, such as most elements' outer s, or in no orbital, as between the atoms. Most metals' empty p shells aren't projected on, so their neighbours' counts and shares take in part of that weight.", "The remaining notes are on the crystal's structure and ground state.", "The gap in r²SCAN is typically 20 to 30% too narrow, by our tests."], "caution": "The crystal's structure or ground state is in some doubt; see the notes after the results.", "structure": {"cell": {"a": 12.861, "b": 22.63, "c": 6.411, "beta": 108.52}, "sites": [["Mg", "4e", 0, 0.044, 0.25], ["Mg", "4e", 0, 0.2188, 0.25], ["Mg", "4e", 0, 0.8699, 0.25], ["Ga", "8f", 0.1859, 0.2996, 0.8546], ["Ga", "8f", 0.2107, 0.3748, 0.3838], ["Ga", "8f", 0.215, 0.4597, 0.8849], ["S", "8f", 0.1061, 0.0442, 0.9802], ["S", "8f", 0.1078, 0.1325, 0.4803], ["S", "8f", 0.117, 0.3025, 0.4894], ["S", "8f", 0.1281, 0.217, 0.9959], ["S", "8f", 0.13, 0.3821, 0.0029], ["S", "8f", 0.1384, 0.4594, 0.5022]], "relaxed_in": "r²SCAN", "starting_structure": "a calculated one from the Materials Project"}, "values": {"filled_shells": {"Ga 4s": {"electrons_per_atom": 0.9, "centre_eV": -7.59, "lower_mark_eV": -13.5, "upper_mark_eV": -4.3}, "Ga 4p": {"electrons_per_atom": 1.6, "centre_eV": null, "lower_mark_eV": null, "upper_mark_eV": -2.0}, "S 3p": {"electrons_per_atom": 4.8, "centre_eV": -2.33, "lower_mark_eV": -5.3, "upper_mark_eV": -0.6}}, "shares_within_0.3_eV_of_the_valence_band_top_percent": {"S 3p": 97, "Ga 4p": 1, "the rest": 2}, "shares_within_0.3_eV_of_the_conduction_band_bottom_percent": {"Ga 4s": 42, "S 3p": 20, "Ga 4p": 6, "the rest": 33}, "shares_of_the_highest_filled_state_percent": {"S 3p": 97, "Ga 4p": 1, "the rest": 2}, "shares_of_the_lowest_empty_state_percent": {"Ga 4s": 42, "S 3p": 15, "Ga 4p": 5, "the rest": 37}}, "ground_state": {"method": "r²SCAN", "program": "our DFT code", "energy_above_hull_meV_per_atom": 0, "magnetic_order": "none"}, "notes_on_the_results": {"notes": ["Part of Ga 4p lies far down, among the s bands, which pull its lower mark down to −12.9 eV, and can pull its centre too, which comes out at −6.17 eV, so neither is given as a value.", "The remaining notes are on the crystal's structure and ground state.", "Only estimates put some other structures of this formula higher, so one may still be lower. They rest partly on a stored DFT result in ABINIT's r²SCAN, shifted by a fit to the scale of our DFT code's r²SCAN, and partly on a structure that a learned potential relaxed, and DFT didn't."]}, "run_times": {"this_property": ["Our DFT code, r²SCAN single point with density of states (42 atoms, 4×4×4 k-mesh, 9×9×9 k-mesh for the density of states): 5.0 min on 16 vCPUs (AMD EPYC)."]}}